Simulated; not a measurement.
{"formula": "Zr3Fe8Cu", "space_group": "R3m", "property": "relaxed structure and formation energy", "method": {"name": "r²SCAN", "program": "dft", "known_error": "On magnetic metals in our tests, it missed measured formation enthalpies by 0.08 eV per atom and volumes by 2% on average. Its competing phases and elements may have used any of our builds. Put on one zero, their energies agreed within 0.13 meV per atom in nine of ten, but about one magnetic run in fifty ended in another state."}, "notes": ["A learned potential took the relaxation's first steps, and DFT finished it. No distortion of lower symmetry was looked for, except any that an order of spins or orbitals brings, so the crystal may be unstable against one.", "The hull is built from a list of measured and predicted phases of these elements, in the same method. Most of those were relaxed by a learned potential and then loosely by DFT, which in a few left the potential's cell as it was.", "In our tests the cohesive energies of 22 transition metals missed by 0.4 eV per atom on average, and a compound carries its elements' errors in proportion.", "The states at the Fermi level are averaged over about 0.1 eV.", "A label such as Zr1 counts that element's sites, in the structure's order.", "The formation energy is relative to ω-Zr (lower in r²SCAN than its usual form), ferromagnetic bcc Fe and fcc Cu.", "Our list of phases has no other structure of this formula, so none was compared.", "r²SCAN puts the magnetic metals Cr, Fe and Co too low in energy beside many of their compounds, so one that has been made can seem unstable, most of all where that element is among its competing phases. In our tests, the formation energies of CoSb, Co₂P, Zr₂Co, HfCo₂, FeGe, FeSi and Cr₃Si lay about 0.1 to 0.2 eV per atom above measured ones, but those of Pt's alloys with Cr or Fe (CrPt₃, FePt, FePt₃ and Fe₃Pt) lay about as far below.", "r²SCAN can give a metal moments that are too large, or that the real one lacks, and can choose the wrong order."], "structure": {"cell": {"a": 4.937, "c": 24.204}, "sites": [["Zr", "3a", 0, 0, 0], ["Zr", "3a", 0, 0, 0.1287], ["Zr", "3a", 0, 0, 0.5104], ["Fe", "3a", 0, 0, 0.3164], ["Fe", "3a", 0, 0, 0.8159], ["Fe", "9b", 0.1663, 0.8337, 0.3988], ["Fe", "9b", 0.1672, 0.8328, 0.9004], ["Cu", "3a", 0, 0, 0.6309]], "relaxed_in": "r²SCAN", "before_relaxation": {"source": "a calculated one, made by putting other elements into a structure from the Materials Project or the Crystallography Open Database and relaxing it with the learned potential PET-OMat", "space_group": "R3m", "cell": {"a": 4.888, "c": 23.924}, "sites": [["Zr", "3a", 0, 0, 0], ["Zr", "3a", 0, 0, 0.1286], ["Zr", "3a", 0, 0, 0.5108], ["Fe", "3a", 0, 0, 0.3165], ["Fe", "3a", 0, 0, 0.8169], ["Fe", "9b", 0.1669, 0.8331, 0.3993], ["Fe", "9b", 0.1675, 0.8325, 0.9011], ["Cu", "3a", 0, 0, 0.6317]]}}, "values": {"formation_energy_eV_per_atom": -0.088, "energy_above_hull_meV_per_atom": 73, "cohesive_energy_eV_per_atom": 4.94, "band_gap_eV": 0.0, "states_at_fermi_level_per_eV_per_atom": 0.7, "unenhanced_sommerfeld_coefficient_mJ_per_K2_per_mol_of_atoms": 1.65, "density_g_per_cm3": 7.64, "volume_Å3_per_atom": 14.19, "magnetic_order": "ferrimagnetic", "kind_of_order_is_decided_in_this_method": true, "net_moment_μB_per_formula_unit": 15.41, "dimensions_of_bonding": 3, "is_polar": true, "nearest_neighbours_Å": {"Fe–Fe": 2.45, "Zr–Fe": 2.8, "Fe–Cu": 2.84}, "neighbours": {"Zr1": "12 Fe (3 at 2.80, 3 at 2.88 and 6 at 2.93 Å), 3 Cu at 2.98 Å and 1 Zr at 3.11 Å", "Zr2": "12 Fe (3 at 2.89, 6 at 2.90 and 3 at 2.91 Å) and 4 Zr (3 at 3.08 and 1 at 3.11 Å)", "Zr3": "12 Fe (6 at 2.82, 3 at 2.93 and 3 at 3.05 Å), 1 Cu at 2.92 Å and 3 Zr at 3.08 Å", "Fe1": "6 Fe at 2.45 Å, 3 Zr at 2.88 Å and 3 Cu at 2.89 Å [icosahedron]", "Fe2": "6 Fe (3 at 2.48 and 3 at 2.50 Å) and 6 Zr (3 at 2.89 and 3 at 2.93 Å) [icosahedron]", "Fe3": "6 Fe at 2.45 to 2.48 Å, 1 Cu at 2.84 Å and 5 Zr (2 at 2.90, 2 at 2.93 and 1 at 3.05 Å) [icosahedron]", "Fe4": "6 Fe at 2.45 to 2.50 Å, 4 Zr (1 at 2.80, 2 at 2.82 and 1 at 2.91 Å) and 2 Cu at 2.91 Å [icosahedron]", "Cu": "12 Fe (3 at 2.84, 3 at 2.89 and 6 at 2.91 Å) and 4 Zr (1 at 2.92 and 3 at 2.98 Å)"}, "lowest_mixture_of_other_formulas": [{"formula": "ZrFe2", "space_group": "Fd-3m", "share_of_atoms": 0.469, "formation_energy_eV_per_atom": -0.199, "structure_is_from": "the Materials Project"}, {"formula": "ZrFe5", "space_group": "F-43m", "share_of_atoms": 0.425, "formation_energy_eV_per_atom": -0.113, "structure_is_by_analogy": true}, {"formula": "Zr14Cu51", "space_group": "P-6", "share_of_atoms": 0.106, "formation_energy_eV_per_atom": -0.176, "structure_is_from": "the Materials Project"}], "energy_above_that_mixture_meV_per_atom": 73}, "notes_on_the_results": {"notes": ["The relaxed crystal is itself among the listed phases, one from Alexandria."]}, "run_times": {"relaxation_and_ground_state": ["The learned potential PET-OMat, first guess at the structure, which DFT may not use (12 atoms): 12 s on 4 vCPUs (AMD EPYC).", "r²SCAN single point, 2 runs (12 atoms, spin-polarised): 25 s (64 k-points) and 1.8 min (196 k-points, light settings) on 4 vCPUs (AMD EPYC).", "r²SCAN relaxation (12 atoms, 256 k-points, spin-polarised, 5 steps): 2.8 min on 4 vCPUs (Intel Xeon Platinum 8259CL).", "r²SCAN relaxation (24 atoms, 120 k-points, spin-polarised, 6 steps): 54 s on 16 vCPUs (AMD EPYC).", "r²SCAN single point, 9 runs (12 atoms, 196 k-points, light settings): from 21 s to 60 s (spin-polarised) on 4 vCPUs (AMD EPYC), summing to 6.1 min.", "r²SCAN single point, 13 runs (spin-polarised): from 21 s (24 atoms, 98 k-points, light settings) to 59 s (24 atoms, 256 k-points) on 16 vCPUs (AMD EPYC), summing to 6.8 min.", "r²SCAN single point, 4 runs (spin-polarised): from 50 s (12 atoms, 256 k-points, light settings) to 4.5 min (24 atoms, 128 k-points, light settings) on 4 vCPUs, summing to 7.8 min.", "r²SCAN single point (24 atoms, 250 k-points, spin-polarised): 63 s on 16 vCPUs (AMD EPYC).", "r²SCAN relaxation, 4 runs (spin-polarised): from 38 s (12 atoms, 256 k-points, 8 steps) to 62 s (24 atoms, 128 k-points, 6 steps) on 16 vCPUs (AMD EPYC), summing to 3.6 min.", "r²SCAN single point with band energies (12 atoms, 512 k-points, bands at 150 k-points, spin-polarised): 2.4 min on 4 vCPUs (Intel Xeon 6975P-C).", "Together these used 4.7 vCPU-hours."]}}